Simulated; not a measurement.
{"formula": "SrZrGe2O7", "space_group": "C2", "property": "spontaneous polarisation and its reversal", "method": {"name": "r²SCAN, by the Berry phase along a path from a relaxed non-polar structure, at 0 K", "program": "The DFT code, with our own scripts for that structure, the path, the branch and the barrier", "known_error": "No measurement tests this route's polarisation, but those of 22 ferroelectric phases were typically 28% from the measured ones in our tests."}, "notes": ["The polarisation by this route is the change from the reference, a non-polar structure halfway to the reversed crystal, on the one branch that the Berry phase follows over 7 points of a path from there to the crystal, which are interpolated and not relaxed. It is the charge that this route carries, and one that moves other atoms, or turns whole molecules, can give another size or the opposite sign.", "The reference was relaxed with its symmetry held, and is given with its own axes, origin and order of sites.", "The shifts of the crystal's sites run from the reference to the crystal, and are measured from the mean of the O atoms.", "The reference is the top of the path. Another route could be easier.", "Of three far references that were found, DFT was given only the one that a learned potential, PET-OMat, chose after relaxing each itself. No value here is the potential's.", "References were sought only in the crystal's primitive cell. An antipolar order that needs a larger cell wasn't tried, and could lie far lower, even below the crystal.", "The remaining notes are on the crystal's structure and ground state.", "The gap in r²SCAN is typically 20 to 30% too narrow, by our tests."], "caution": "Some of these results are doubtful; see the notes after them.", "structure": {"cell": {"a": 7.211, "b": 8.888, "c": 4.859, "beta": 100.09}, "sites": [["Sr", "2a", 0, 0, 0], ["Zr", "2a", 0, 0.5952, 0], ["Ge", "4c", 0.2166, 0.2725, 0.4275], ["O", "2b", 0, 0.1961, 0.5], ["O", "4c", 0.1225, 0.7788, 0.2642], ["O", "4c", 0.1776, 0.4395, 0.2353], ["O", "4c", 0.2182, 0.6301, 0.7848]], "relaxed_in": "r²SCAN", "starting_structure": "a calculated one from the Open Quantum Materials Database"}, "values": {"spontaneous_polarisation_μC_per_cm2": null, "switching_barrier_upper_bound_meV_per_atom": 446, "polar_well_depth_upper_bound_meV_per_atom": null, "ideal_switching_field_upper_bound_MV_per_cm": 135, "polarisation_by_this_route_μC_per_cm2": 116, "its_components_along_the_axes_μC_per_cm2": {"b": -116}, "quanta_between_branches_μC_per_cm2": {"b": 92.9}, "shifts_along_the_polarisation_Å": {"Sr": 1.13, "Zr": 0.29, "Ge": 0.93, "O1": -0.61, "O2": 0.41, "O3": -0.08, "O4": -0.02}, "reference_band_gap_eV": 1.76, "reference_energy_above_the_crystal_meV_per_atom": 446, "reference_structure": {"space_group": "C2/m", "cell": {"a": 7.338, "b": 6.79, "c": 5.231, "beta": 93.49}, "sites": [["Sr", "2a", 0, 0, 0], ["Zr", "2b", 0, 0.5, 0], ["Ge", "4f", 0.25, 0.25, 0.5], ["O", "2c", 0, 0, 0.5], ["O", "4i", 0.3388, 0, 0.3436], ["O", "8j", 0.161, 0.3025, 0.1932]]}}, "ground_state": {"method": "r²SCAN", "program": "dft", "energy_above_hull_meV_per_atom": 12, "magnetic_order": "none"}, "notes_on_the_results": {"notes": ["The polarisation is given as this route's and not as the crystal's, since a path with a barrier of over 300 meV per atom doesn't show that a field could reverse the crystal.", "The ideal field comes from the path's steepest slope of the energy against the polarisation, with the whole crystal turning over at once. That is 3.1 times the path's mean slope, against 1.5 in a simple double well. Much of it may therefore arise because the points between the ends aren't relaxed. Real crystals switch at far lower fields, by moving the walls between domains, if they don't break down first.", "The path has a gap at every point that was calculated.", "The reference lies so high that it says little of how firmly the crystal is polar, and no depth is given for the polar well.", "The search went on to far references, which take a large shear, or a shift of over 1.2 Å for some atom or 0.56 Å as a root mean square. Their paths' values are printed only for comparison, since a real crystal may well not switch by so long a route.", "A far one, in space group C222, lies 476 meV per atom above the crystal. Its unrelaxed path's barrier is 476 meV per atom, and it carries 23.6 μC/cm²."]}, "run_times": {"this_property": ["r²SCAN relaxation, 4 runs (11 atoms): from 8 s (75 k-points, 2 steps) to 21 s (75 k-points, 11 steps) on 4 vCPUs (AMD EPYC), summing to 59 s.", "r²SCAN single point, 2 runs (11 atoms, 288 k-points): 16 s each on 4 vCPUs (AMD EPYC).", "r²SCAN single point with band energies (11 atoms, 75 k-points, bands at 149 k-points): 6 s on 16 vCPUs (AMD EPYC).", "r²SCAN single point with band energies, 4 runs (11 atoms): from 7 s (72 k-points, bands at 8 k-points) to 15 s (72 k-points, bands at 91 k-points) on 4 vCPUs (AMD EPYC), summing to 40 s.", "r²SCAN single point with Berry-phase polarisation, 16 runs (11 atoms, 7×7×7 k-mesh): 22 to 38 s each on 4 vCPUs (AMD EPYC), summing to 8.8 min.", "The learned potential PET-OMat, screening of polarisation-switching paths (11 atoms, 3 paths): 23 s on 4 vCPUs (AMD EPYC).", "Together these used 47 vCPU-minutes."]}}